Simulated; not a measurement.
{"series": "C adatoms on metals' fcc (110) faces", "what_changes": "the substrate's metal", "about": "These values are gathered from the members' own records, and the series may have further members that aren't given here. A pair of members is compared in the methods that have both. The methods disagree on it if two put it in opposite orders, each by more than any stated margin, and it's otherwise too close to tell if one is within that margin. Signs are counted likewise. A percentage is null where the mean size is within the margin. Agreement between methods doesn't show that they're right.", "quantities": [{"quantity": "barrier for hopping, in the easiest direction, in eV", "methods_and_checks": ["Plane-wave PAW in the DFT code. Sites and paths were searched on a learned potential that was corrected to each member's first method, and were converged in every semilocal one, while any hybrid's values are single points. A barrier for hopping is the highest saddle on the lowest route that was found from the adatom's lowest site to a copy of it, less that site's energy. On flat faces, mostly of metals, r²SCAN+rVV10's barriers have a median error of 26% against 87 measurements, which misses our mark of 20%."], "members": [{"member": "Al(110)", "r²SCAN+rVV10": 0.585, "PBEsol": 0.565, "RPBE": 0.529}, {"member": "Rh(110)", "note": "Its own record lists a doubt.", "PBEsol": 0.84, "r²SCAN+rVV10": 0.827, "RPBE": 0.855}, {"member": "Ag(110)", "note": "Its own record lists a doubt, and the adatom is only metastable on the surface.", "r²SCAN+rVV10": 0.215, "PBEsol": 0.224, "RPBE": 0.185}, {"member": "Ir(110)", "note": "Its own record lists a doubt.", "PBEsol": 0.886, "r²SCAN+rVV10": 0.894, "RPBE": 0.899}], "agreement": {"margin": 0.02, "all methods": {"on_each_member's_sign": {"agree": 4, "disagree": 0}, "on_each_pair's_order": {"agree": 6, "disagree": 0}}, "PBEsol against r²SCAN+rVV10": {"on_each_member's_sign": {"agree": 4, "disagree": 0}, "on_each_pair's_order": {"agree": 6, "disagree": 0}, "mean_difference": -0.0015, "mean_absolute_difference_as_percent_of_the_mean_size": 2.0, "mean_absolute_difference_in_changes_between_members_as_percent_of_their_mean_size": 5.1}, "RPBE against r²SCAN+rVV10": {"on_each_member's_sign": {"agree": 4, "disagree": 0}, "on_each_pair's_order": {"agree": 6, "disagree": 0}, "mean_difference": -0.0132, "mean_absolute_difference_as_percent_of_the_mean_size": 4.7, "mean_absolute_difference_in_changes_between_members_as_percent_of_their_mean_size": 12.6}}}, {"quantity": "barrier for hopping, in any other direction, in eV", "methods_and_checks": ["Plane-wave PAW in the DFT code. Sites and paths were searched on a learned potential that was corrected to each member's first method, and were converged in every semilocal one, while any hybrid's values are single points. A barrier for hopping is the highest saddle on the lowest route that was found from the adatom's lowest site to a copy of it, less that site's energy. On flat faces, mostly of metals, r²SCAN+rVV10's barriers have a median error of 26% against 87 measurements, which misses our mark of 20%."], "members": [{"member": "Al(110)", "r²SCAN+rVV10": 0.701, "PBEsol": 0.729, "RPBE": 0.625}, {"member": "Rh(110)", "note": "Its own record lists a doubt.", "PBEsol": 0.985, "r²SCAN+rVV10": 0.879, "RPBE": 0.855}], "agreement": {"margin": 0.02, "all methods": {"on_each_member's_sign": {"agree": 2, "disagree": 0}, "on_each_pair's_order": {"agree": 1, "disagree": 0}}, "PBEsol against r²SCAN+rVV10": {"on_each_member's_sign": {"agree": 2, "disagree": 0}, "on_each_pair's_order": {"agree": 1, "disagree": 0}, "mean_difference": 0.067, "mean_absolute_difference_as_percent_of_the_mean_size": 8.5, "mean_absolute_difference_in_changes_between_members_as_percent_of_their_mean_size": 43.8}, "RPBE against r²SCAN+rVV10": {"on_each_member's_sign": {"agree": 2, "disagree": 0}, "on_each_pair's_order": {"agree": 1, "disagree": 0}, "mean_difference": -0.05, "mean_absolute_difference_as_percent_of_the_mean_size": 6.3, "mean_absolute_difference_in_changes_between_members_as_percent_of_their_mean_size": 29.2}}}, {"quantity": "adsorption energy, in eV", "methods_and_checks": ["Plane-wave PAW in the DFT code. Sites and paths were searched on a learned potential that was corrected to each member's first method, and were converged in every semilocal one, while any hybrid's values are single points. An adsorption energy is from the clean slab and the free atom, and is negative where the atom binds. Against 26 measured adsorption energies of metal atoms, nearly all on metals, r²SCAN+rVV10's median error is 26% (0.53 eV; always guessing the measured median gives 15%), and it binds too strongly in 21. That misses our mark of 10%."], "members": [{"member": "Al(110)", "r²SCAN+rVV10": -6.718, "PBEsol": -7.3, "RPBE": -6.374}, {"member": "Rh(110)", "note": "Its own record lists a doubt.", "PBEsol": -8.274, "r²SCAN+rVV10": -7.545, "RPBE": -7.231}, {"member": "Ag(110)", "note": "Its own record lists a doubt, and the adatom is only metastable on the surface.", "r²SCAN+rVV10": -3.65, "PBEsol": -4.394, "RPBE": -3.29}, {"member": "Ir(110)", "note": "Its own record lists a doubt.", "PBEsol": -8.052, "r²SCAN+rVV10": -7.379, "RPBE": -6.995}], "agreement": {"margin": 0.02, "all methods": {"on_each_member's_sign": {"agree": 4, "disagree": 0}, "on_each_pair's_order": {"agree": 6, "disagree": 0}}, "PBEsol against r²SCAN+rVV10": {"on_each_member's_sign": {"agree": 4, "disagree": 0}, "on_each_pair's_order": {"agree": 6, "disagree": 0}, "mean_difference": -0.682, "mean_absolute_difference_as_percent_of_the_mean_size": 10.8, "mean_absolute_difference_in_changes_between_members_as_percent_of_their_mean_size": 4.4}, "RPBE against r²SCAN+rVV10": {"on_each_member's_sign": {"agree": 4, "disagree": 0}, "on_each_pair's_order": {"agree": 6, "disagree": 0}, "mean_difference": 0.35, "mean_absolute_difference_as_percent_of_the_mean_size": 5.5, "mean_absolute_difference_in_changes_between_members_as_percent_of_their_mean_size": 1.8}}}]}